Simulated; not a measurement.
{"material": "amorphous Sb₂₁Ga₆Te₇₃", "family": "chalcogenide glasses", "design": {"Ge": 0, "As": 0, "Sb": 21, "Si": 0, "Ga": 6, "chalcogens": {"Te": 100}}, "nominal_atomic_percent": {"Sb": 21, "Ga": 6, "Te": 73.0}, "method": "One small cell of this glass, which a learned potential quenched from the melt. r²SCAN-D3 in the DFT code relaxed the atoms without spin, in a cell whose volume the potential had set, and HSE06 was run on the result. A gap lies between a cell's highest filled and lowest empty levels at Γ. The gap without tail states leaves about four orbitals per hundred atoms out of each band. The formation energy is from the elements' crystals, with no correction. The quench is many orders of magnitude faster than any real melt's, and the glass has no hydrogen or pores, so a deposited film may be denser or lighter. This composition may crystallise or unmix when it is really melted. In tests r²SCAN-D3 lowered the potential's resting cells by 20 to 75 meV/atom, so the potential's structures are approximate. No glass with Sb and without Ge was compared with measurements. In such selenides this potential has given Sb four Se at 2.72 Å, where measured Ge–Ga–Sb–Se glasses have three at 2.58 Å, so this network may be its artefact.", "check_against_measurements": "None of these values has been checked against measurements.", "atoms_in_the_cell": {"Ga": 5, "Sb": 17, "Te": 59}, "shows_crystalline_order": false, "formation_energy_ev_per_atom": -0.028, "r2scan_gap_ev": 0.369, "r2scan_gap_without_tail_states_ev": 1.032, "hse06_gap_ev": 0.505, "hse06_gap_without_tail_states_ev": 1.314, "relaxation": {"converged": true, "steps": 24, "energy_change_ev": -3.481, "largest_force_left_ev_per_angstrom": 0.042}, "structure_from_the_learned_potential": {"cubic_cell_side_angstrom": 14.087, "positions_angstrom": {"Ga": [[1.398, 5.444, 6.672], [10.223, 12.807, 6.066], [13.211, 12.196, 8.598], [12.313, 5.87, 3.923], [1.953, 0.117, 11.138]], "Sb": [[0.696, 2.018, 4.807], [4.526, 7.685, 5.777], [13.462, 1.149, 0.432], [7.536, 3.55, 11.382], [8.001, 1.62, 5.717], [2.441, 11.415, 3.345], [10.663, 7.924, 1.22], [6.926, 11.923, 4.179], [3.629, 6.36, 13.807], [8.276, 9.484, 12.923], [11.796, 6.055, 7.356], [3.638, 1.058, 2.109], [10.717, 6.986, 11.179], [9.312, 0.91, 13.979], [9.21, 13.74, 9.711], [5.222, 9.093, 10.261], [5.045, 12.277, 12.644]], "Te": [[7.016, 7.507, 7.061], [0.657, 6.076, 10.427], [6.242, 1.59, 9.663], [11.542, 13.131, 14.054], [6.2, 13.658, 6.495], [1.713, 10.538, 5.966], [1.195, 10.704, 9.302], [11.446, 12.18, 10.51], [1.227, 3.225, 2.266], [10.543, 0.962, 7.447], [11.48, 9.428, 13.028], [8.209, 9.988, 1.916], [3.116, 3.612, 5.895], [13.736, 11.894, 2.628], [8.244, 11.463, 7.243], [5.157, 11.901, 9.827], [1.672, 13.412, 0.651], [13.714, 4.104, 8.12], [12.8, 8.093, 9.118], [4.12, 0.924, 12.452], [10.933, 3.308, 0.6], [9.573, 3.582, 3.036], [2.618, 0.299, 8.579], [6.131, 8.34, 2.661], [10.111, 1.845, 11.395], [12.611, 5.016, 12.025], [1.526, 9.411, 1.226], [12.67, 0.274, 3.629], [5.245, 5.612, 11.032], [2.259, 3.877, 13.461], [10.463, 9.553, 7.865], [6.764, 2.774, 13.971], [4.451, 10.46, 6.413], [6.143, 2.366, 3.398], [6.588, 5.814, 1.454], [11.858, 9.579, 3.297], [1.403, 11.72, 11.88], [14.055, 0.51, 7.862], [13.971, 1.625, 11.71], [7.893, 12.48, 12.563], [2.598, 7.128, 2.359], [0.153, 7.143, 5.134], [1.565, 7.893, 12.533], [6.798, 3.432, 7.569], [12.829, 6.027, 1.36], [8.066, 8.985, 10.082], [8.126, 5.492, 5.513], [11.733, 3.488, 4.862], [3.159, 3.891, 10.677], [2.961, 7.041, 8.063], [8.657, 6.375, 13.281], [9.747, 5.183, 9.115], [10.121, 7.379, 4.401], [12.341, 11.153, 6.291], [2.876, 0.071, 4.662], [5.302, 9.198, 13.108], [4.655, 4.728, 3.607], [9.322, 13.36, 3.646], [5.435, 12.799, 1.838]]}}, "structure_relaxed_by_dft": {"cubic_cell_side_angstrom": 14.087, "positions_angstrom": {"Ga": [[1.5, 5.759, 6.392], [10.1, 12.941, 6.192], [13.234, 12.322, 8.704], [12.373, 5.887, 3.696], [1.996, 14.023, 11.134]], "Sb": [[1.024, 2.071, 5.104], [4.513, 7.785, 5.727], [13.855, 1.323, 1.12], [7.252, 3.62, 11.39], [7.877, 2.013, 6.283], [2.064, 11.509, 3.1], [10.599, 7.396, 0.893], [7.076, 11.975, 4.14], [3.784, 6.111, 13.421], [8.334, 9.418, 12.94], [12.052, 6.636, 7.099], [3.978, 1.084, 2.36], [11.004, 7.267, 10.933], [10.038, 0.594, 13.924], [8.977, 13.589, 9.965], [5.212, 8.854, 10.232], [5.034, 12.015, 12.599]], "Te": [[7.125, 8.137, 6.754], [0.745, 5.99, 10.164], [5.932, 1.279, 10.221], [12.378, 13.159, 13.104], [6.272, 13.848, 6.64], [1.65, 10.59, 5.884], [1.278, 10.887, 9.273], [11.35, 11.89, 10.653], [1.254, 3.335, 2.563], [10.466, 0.931, 7.766], [11.56, 9.257, 13.042], [7.903, 9.81, 2.25], [3.213, 3.971, 5.65], [13.372, 11.778, 2.777], [8.129, 11.65, 7.441], [5.107, 11.707, 9.83], [2.165, 13.636, 0.642], [13.689, 4.361, 7.586], [13.259, 8.372, 9.068], [4.159, 0.778, 12.508], [11.42, 3.084, 0.454], [9.798, 3.37, 2.71], [2.512, 0.35, 8.576], [5.145, 8.237, 2.567], [10.001, 1.767, 11.389], [12.504, 4.994, 11.537], [1.238, 9.508, 1.107], [12.939, 0.322, 3.704], [4.997, 5.4, 10.882], [2.084, 3.843, 13.576], [10.254, 9.796, 8.277], [6.953, 2.895, 0.126], [4.371, 10.554, 6.179], [6.47, 2.381, 3.635], [6.711, 5.576, 0.945], [10.314, 9.755, 3.662], [1.547, 11.57, 12.008], [13.85, 0.673, 8.022], [14.007, 1.491, 11.712], [7.947, 12.353, 12.728], [2.472, 7.278, 2.148], [0.033, 7.389, 4.919], [1.773, 7.756, 12.132], [6.278, 3.525, 8.146], [12.989, 5.989, 1.168], [8.059, 8.6, 10.148], [8.033, 5.456, 6.659], [11.641, 3.599, 4.779], [2.034, 3.291, 10.82], [2.819, 7.254, 8.056], [9.055, 6.159, 12.914], [9.896, 5.187, 8.725], [10.012, 7.048, 4.242], [12.115, 11.199, 6.543], [2.978, 0.049, 4.766], [5.37, 8.934, 13.093], [5.485, 4.972, 3.5], [9.477, 13.428, 3.69], [5.473, 12.776, 1.951]]}}, "run_times": ["a learned potential's quench at 0.5 K/ps in LAMMPS, 4 melts to a run, 4 runs (400 atoms): 5,976 to 7,506 s each on 4 vCPUs (AMD EPYC).", "a learned potential's quench of 6 small cells in LAMMPS (81 atoms): 213 s on 4 vCPUs (AMD EPYC).", "r²SCAN-D3 relaxation, 6 runs (81 to 82 atoms): 97 to 754 s each on 16 vCPUs (AMD EPYC).", "r²SCAN-D3 single point, 6 runs (81 to 82 atoms): 11 to 35 s each on 16 vCPUs (AMD EPYC, Intel Xeon).", "HSE06 single point, 6 runs (81 to 82 atoms): 33 to 52 s each on 16 vCPUs (AMD EPYC)."]}